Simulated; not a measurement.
{"step": "N2H4* → NH2NH* + H*", "covered_by": "(Cp)*, 2 in the cell, or 1.3 a nm²", "abbreviations": {"Cp": "cyclopentadienyl, C5H5"}, "face": "Ru(0001)", "about": "Part of a network of reactions for the thermal atomic layer deposition of Ru on itself. The slab was cut from the crystal at rev-vdW-DF2's lattice (a = 2.711, c = 4.276 Å), and is 6.4 Å thick, with its lowest 50% of atoms held. In rev-vdW-DF2's tests of this slab with Cl, CO and an adatom, a finer k-mesh than the energies' moved an energy of adsorption by up to 0.01 eV (0.5%), a wider cell (where the site was the same) by 0.01 eV (0.6%), and more held layers by 0.07 eV (3.3%), where the percentages are of those energies' mean size.", "method": "Plane-wave PAW DFT in our DFT code. rev-vdW-DF2 made the structures and vibrations, from starts that learned potentials proposed, and r²SCAN+rVV10, optB88-vdW and RPBE are single points on those structures. optB88-vdW is close kin to rev-vdW-DF2, so their agreement shows little. RPBE has no dispersion, so it binds large fragments too weakly, to the slab and to each other. A star marks what is adsorbed. Energies are electronic, with no zero-point energy unless they say so. PET-MAD ran with D3 dispersion. The slab is Ru100, with its lowest 50 atoms held, in a cell of 1.59 nm² by 22.5 Å, with a dipole correction. Its k-mesh is 2×2 shifted for structures and 3×3 shifted for energies, which are extrapolated from a Gaussian smearing of 0.2 eV. Each energy had a search for lower electronic states. rev-vdW-DF2's also tested for a magnet, and the other methods have spin only where it found one. In a bond or a structure the slab's atoms are marked (s) and the layer's (l), and z is from the slab's highest atom under the layer alone. Atoms count as bonded within 1.22 times the sum of their covalent radii plus 0.1 Å, and hollows of different stacking aren't told apart. Wavenumbers are with the slab held still, so by the reduced mass the stretch of a bond to one of its atoms is too low, by up to about half where that atom is much the lighter. The layer is held still too, so the stretch of a heavy atom's bond to one of its light atoms can be several times too low. The layer's copies are spectators, and whatever the equation names is added to them. Every structure has that same count, which stay whole on the slab but are arranged anew, and its energy is taken against the layer alone, as its own search arranged it, which needn't be the lowest way. What is added can squeeze the spectators into the rest of a small cell, which can cost more than on a wide face at this coverage. Only a metal atom that is added, bare or in a complex, may bond to spectators, and not if one of its ligands is their like. Any other bond to one counts as another species, and so as another step. Whether such a layer would form, or last at a process's temperature, isn't tested here. Each reactant and product is at its lowest found, in a cell of its own with the whole layer.", "the_layer_alone_in_rev-vdW-DF2": {"copies_by_their_bonds": {"C to 1 Ru (×5)": 2}}, "search": "The learned potential PET-MAD began 18 scans and 40 guesses with the bonds half made, tried tops in 64 further arrangements of the spectators, and refined the lowest. DFT tried 3 of its lowest paths, and a lower one may exist. Moves between sites, of the spectators too, are taken to be faster than the step.", "known_errors": ["Against 15 barriers of small molecules on Ru, Rh, Ir and NiAl, derived from measurements (three are those of functionals that match molecular beams, one of them RPBE), the mean absolute error was 0.41 eV (46% of the mean size) in rev-vdW-DF2, 0.50 (55%) in r²SCAN+rVV10, 0.35 (39%) in optB88-vdW and 0.16 (18%) in RPBE. On average rev-vdW-DF2 put the 7 from the gas 0.56 eV (77%) too low, the 5 splittings on the surface 0.29 eV (31%) too low and the 3 recombinations 0.28 eV (22%) too high. In rev-vdW-DF2, 29 differences between them of over 0.2 eV (0.87 on average) were 58% off, and 86% had the right sign. So rev-vdW-DF2 missed our pass mark (0.2 eV and 25%, with differences under 50% off and 85% right in sign). RPBE met it. Trends between faces are barely tested. No measured case had a halogen, a precursor or a large ligand, or was on Mo or a silicide.", "That check is of clean faces. Among spectators only two values were checked, water's binding among O on Ru and CO's barrier to burning among O on Rh (with 0.44 of a layer, against the measured 0.5), and the mean absolute error was 0.18 eV (20% of the mean size) in rev-vdW-DF2, 0.33 (37%) in r²SCAN+rVV10, 0.18 (21%) in optB88-vdW and 0.27 (30%) in RPBE. These are too few for a pass.", "A lower arrangement may exist. A fragment that is no step's reactant has seldom had such a start.", "Of 161 random states and tops on covered faces, a search twice as long from another seed found one lower by over 0.1 eV for 29 (18%), by 1.12 eV at most, and only a higher one for 25. It found one for 1 of the 2 that had none.", "In 14 random cases with no spin in the narrower cells, VASP's r²SCAN+rVV10 gave the saddles' heights over their two ends within 0.008 eV of this program's on average (1.0% of their mean size), and 0.04 eV at worst."], "outcome": "The top is a saddle that was converged on DFT's forces, with a negative curvature along its mode. DFT relaxations from its two sides gave the structures before and after it. Those could stop at 0.05 eV/Å, so either may be a shelf and no true minimum.", "top_above_the_reactants_eV": {"covered": {"rev-vdW-DF2": 0.91, "r²SCAN+rVV10": 0.93, "optB88-vdW": 0.95, "RPBE": 0.96, "range": "0.05 eV, 5% of their mean size (0.04 eV without RPBE)"}, "clean": {"rev-vdW-DF2": 0.86, "r²SCAN+rVV10": 0.93, "optB88-vdW": 0.9, "RPBE": 0.92}}, "top_above_the_free_molecule_eV": {"covered": {"rev-vdW-DF2": -0.54, "r²SCAN+rVV10": -0.65, "optB88-vdW": -0.45, "RPBE": 0.43, "range": "1.08 eV, 209% of their mean size (0.20 eV without RPBE)", "signs": "differ, but only by RPBE's"}, "clean": {"rev-vdW-DF2": -0.87, "r²SCAN+rVV10": -0.98, "optB88-vdW": -0.78, "RPBE": 0.13}}, "top_above_the_products_eV": {"covered": {"rev-vdW-DF2": 1.69, "r²SCAN+rVV10": 1.8, "optB88-vdW": 1.68, "RPBE": 1.56, "range": "0.24 eV, 14% of their mean size (0.12 eV without RPBE)"}, "clean": {"rev-vdW-DF2": 1.6, "r²SCAN+rVV10": 1.74, "optB88-vdW": 1.58, "RPBE": 1.53}}, "reaction_energy_eV": {"covered": {"rev-vdW-DF2": -0.78, "r²SCAN+rVV10": -0.87, "optB88-vdW": -0.73, "RPBE": -0.6, "range": "0.27 eV, 36% of their mean size (0.14 eV without RPBE)", "signs": "agree"}, "clean": {"rev-vdW-DF2": -0.74, "r²SCAN+rVV10": -0.81, "optB88-vdW": -0.68, "RPBE": -0.61}}, "rise_of_the_top_from_the_clean_face_eV": {"rev-vdW-DF2": 0.34, "r²SCAN+rVV10": 0.34, "optB88-vdW": 0.32, "RPBE": 0.3, "range": "0.04 eV, 12% of their mean size (0.02 eV without RPBE)", "signs": "agree"}, "rates": {"about": "By transition-state theory, at kT/h over the highest in free energy of the top and the two sides, with no tunnelling, diffusion or count of equivalent paths. Where two fragments meet, a constant is per site, and is to be multiplied by both coverages. The adsorbate's atoms vibrate harmonically on a rigid slab, with imaginary modes and those under 50 cm⁻¹ raised to that, which understates the entropy of what is loosely bound. They leave out the layer's own vibrations and the entropy of its arrangements.", "°C": [200, 300, 400], "forward": {"rev-vdW-DF2_zero_point_change_to_the_top_eV": -0.24, "rev-vdW-DF2_prefactor_over_the_top_at_300_°C_per_s": "7.0e+12", "log10_rate_constant_per_s": {"rev-vdW-DF2": [5.7, 7.0, 7.9], "r²SCAN+rVV10": [5.4, 6.8, 7.8], "optB88-vdW": [5.3, 6.7, 7.7], "RPBE": [5.1, 6.5, 7.5], "range": [0.6, 0.5, 0.4], "range_without_RPBE": [0.4, 0.3, 0.2]}}, "backward": {"rev-vdW-DF2_zero_point_change_to_the_top_eV": -0.1, "rev-vdW-DF2_prefactor_over_the_top_at_300_°C_per_s": "4.2e+13", "log10_rate_constant_per_s": {"rev-vdW-DF2": [-3.5, -0.4, 1.8], "r²SCAN+rVV10": [-4.6, -1.4, 1.0], "optB88-vdW": [-3.3, -0.3, 1.9], "RPBE": [-2.1, 0.7, 2.7], "range": [2.5, 2.1, 1.7], "range_without_RPBE": [1.3, 1.1, 0.9]}}, "from_the_gas": {"about": "Of an ideal gas that is trapped at every collision, and then either leaves or takes this step, on 15 sites a nm². It assumes a free way to where the path begins, which may be a ready hole in the layer, so the real chance may be orders of magnitude lower.", "collisions_per_site_and_s_at_10_Pa": [14000.0, 13000.0, 12000.0], "log10_chance_per_collision_if_the_way_in_is_free": {"rev-vdW-DF2": [0.0, 0.0, 0.0], "r²SCAN+rVV10": [0.0, 0.0, 0.0], "optB88-vdW": [0.0, 0.0, -0.1], "RPBE": [-7.0, -6.4, -5.9], "range": [7.0, 6.4, 5.9], "range_without_RPBE": [0.0, 0.0, 0.1]}}}, "in_rev-vdW-DF2": {"apart": {"N2H4*": "N to 1 Ru (×2)", "H*": "H to 3 Ru", "NH2NH*": "N to 2 Ru; N to 1 Ru"}, "along_the_path": {"before": {"eV_against_the_top_on_the_structures_mesh": -0.77, "parting_N4–H5_Å": 1.03, "bonded": "N to 1 Ru (×2)"}, "top": {"eV_against_the_top_on_the_structures_mesh": 0.0, "parting_N4–H5_Å": 1.49, "bonded": "N to 1 Ru (×2); H to 2 Ru"}, "after": {"eV_against_the_top_on_the_structures_mesh": -1.49, "parting_N4–H5_Å": 2.87, "bonded": "N to 1 Ru; N to 2 Ru; H to 3 Ru"}}, "at_the_top": {"bonds_to_the_slab_Å": {"N1–Ru(s)": [2.2], "N4–Ru(s)": [2.12], "H5–Ru(s)": [1.93, 1.95]}, "own_bonds_Å": {"N1–H2": 1.03, "N1–H3": 1.03, "N1–N4": 1.43, "N4–H6": 1.02}, "bader_charge_e": -0.22, "bader_charges_e": {"N1": -0.68, "H2": 0.37, "H3": 0.37, "N4": -0.67, "H5": 0.04, "H6": 0.35}, "work_function_eV": {"the_layer_alone": 4.33, "with_it": 3.83}, "wavenumbers_cm-1": "1127i 131 166 228 268 378 465 546 666 885 1013 1034 1182 1287 1548 3240 3343 3352", "to_the_nearest_spectators_Å": ["N4–H(l) 3.01", "H6–H(l) 3.49"], "structure_Å": "N1 0.00 0.00 2.06; H2 -0.93 -0.10 2.49; H3 0.55 0.71 2.55; N4 0.70 -1.25 1.98; H5 -0.29 -2.10 1.25; H6 0.77 -1.73 2.88; Ru(s) -0.24 0.59 -0.05; Ru(s) 1.13 -1.74 -0.05; Ru(s) -1.65 -1.81 -0.09; H(l) 3.29 0.25 2.30; H(l) 1.45 -5.13 2.51"}}, "notes": ["Some of the clean face's values are from a cell of another width."], "doubts": ["The barrier to getting through the layer from the gas has no estimate here, and may be what limits this step."], "run_times": ["a search for a fragment's layers with the learned potential PET-MAD (180 atoms): 3,117 s on 16 vCPUs (AMD EPYC).", "anneals by molecular dynamics, and relaxations with a learned potential, and not DFT (120 atoms): 111 s on one shared H100.", "relaxations with a learned potential, and not DFT (120 atoms): 2 s on one shared H100.", "rev-vdW-DF2 relaxation of a slab in our DFT code, 4 runs (120 atoms): 376 to 642 s each on 16 vCPUs (AMD EPYC).", "rev-vdW-DF2 single point on a slab in our DFT code, with a search for lower electronic states, 4 runs (120 to 126 atoms): 217 to 1,200 s each on 16 vCPUs (AMD EPYC, Intel Xeon).", "a search for a fragment's poses with the learned potential PET-MAD (106 atoms): 143 s on 16 vCPUs (AMD EPYC).", "a search for a step's saddles with the learned potential PET-MAD, 2 runs (106 to 126 atoms): 1,766 to 1,771 s each on 16 vCPUs (AMD EPYC, Intel Xeon).", "a search for a fragment's poses among spectators with the learned potential PET-MAD (126 atoms): 455 s on 16 vCPUs (AMD EPYC).", "rev-vdW-DF2 search for a saddle and its ends in our DFT code, with the learned potential PET-MAD choosing the steps (126 atoms): 1,689 s on 16 vCPUs (AMD EPYC).", "r²SCAN+rVV10 single point on a slab in our DFT code, with a search for lower electronic states, 2 runs (120 to 126 atoms): 499 to 756 s each on 16 vCPUs (AMD EPYC, Intel Xeon).", "optB88-vdW single point on a slab in our DFT code, with a search for lower electronic states, 2 runs (120 to 126 atoms): 198 to 325 s each on 16 vCPUs (Intel Xeon).", "RPBE single point on a slab in our DFT code, with a search for lower electronic states, 2 runs (120 to 126 atoms): 87 to 244 s each on 16 vCPUs (AMD EPYC, Intel Xeon).", "rev-vdW-DF2 force constants of an adsorbate by finite differences in our DFT code (126 atoms): 2,599 s on 16 vCPUs (Intel Xeon)."]}